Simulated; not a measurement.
{"material": "amorphous Be₂Y₂O₅ on GaN", "family": "amorphous insulators on GaN and silicon carbide", "design": {"channel": "GaN", "host": "Be", "guest": "Y", "share": 0.5, "nitrogen": 0}, "what": "one cell of amorphous Be₂Y₂O₅", "formula": "Be26Y26O65", "method": "Quenched from the melt with the learned potential PET-MAD, which also gave the vibrations, and relaxed with its cell in r²SCAN (our DFT code). The gap with vibrations is from one snapshot, so its difference from the gap at rest is noisy. A gap is at Γ. It passes over one filled level for every 20 anions, and up to as many empty ones that are spread over fewer than ten atoms. The optical permittivity is from r²SCAN in VASP.", "check_against_measurements": {"summary": "Barriers for holes were compared with 18 photoemission values from three groups, mostly of simple oxides on GaN. A change of insulator within one group's values was 0.63 eV off, against 1.03 eV for predicting no change, but among the metal oxides alone it was hardly better than predicting no change. Barriers for electrons failed the same check (1.6 eV off, no better than no change), and oxynitrides, the interface's own dipole and the other properties are unchecked.", "properties": {"barrier for holes": {"bar": "missed, with an error in a change of 0.63 eV, where 0.5 was allowed and predicting no change gives 1.03", "least_change_taken_as_resolved": "0.65 eV"}}, "failed": {"barrier for electrons": "an error in a change of 1.63 eV, against a bar of 0.50 and 1.60 for predicting no change"}}, "known_limit": "Against 12 measured cases on GaN and SiC, ten of this method's conduction edges were within about 0.8 eV, as often high as low. MgO's was about 3 eV too low, and that of an oxide of Al and Ti 1.5 eV too high. So a change in the barrier for electrons between insulators was no better than predicting none.", "caveats": ["By our own rule, a cell is partly crystallised if its cations' strongest Bragg peak is over half a perfect crystal's. Glassy ones have 0.15 to 0.4 of it, and some lie between.", "The hybrid's gaps of these glasses can miss those of real films by about 2 eV either way. Silica's is 9.9 eV against a measured 8.9 (Afanas'ev and Stesmans, 2000), and MgO's barriers on GaN are 2.3 eV for holes and 0.1 for electrons, against a measured 1.2 and 2.8 (Supardan and colleagues, 2019)."], "quench_ps": 15.0, "partly_crystallised": false, "density_g_cm3": 4.346, "optical_permittivity_zz": 3.482, "gap_ev": {"r2scan": 4.831, "hse06": 5.873, "dielectric_dependent_pbe0": 6.961, "dielectric_dependent_pbe0_with_vibrations": 6.685}, "cations": {"Be": {"anions_around": 3.577, "median_bond_angstrom": 1.605}, "Y": {"anions_around": 6.885, "median_bond_angstrom": 2.321}}, "largest_force_left_ev_angstrom": 0.036, "structure_from_learned_potential": {"lattice_angstrom": [[11.131, 0.0, 0.0], [0.0, 11.131, 0.0], [0.0, 0.0, 11.131]], "sites_fractional": [["O", 0.643, 0.0455, 0.4488], ["Be", 0.3332, 0.8109, 0.3527], ["O", 0.5925, 0.7108, 0.2406], ["O", 0.8074, 0.2504, 0.7578], ["Be", 0.8832, 0.4247, 0.0631], ["O", 0.6321, 0.9753, 0.939], ["Be", 0.8805, 0.1558, 0.8274], ["Y", 0.5672, 0.5704, 0.6909], ["O", 0.4638, 0.0931, 0.0918], ["Be", 0.3488, 0.9044, 0.5778], ["Y", 0.7637, 0.4722, 0.5046], ["O", 0.5662, 0.7097, 0.8293], ["O", 0.26, 0.8356, 0.2303], ["Y", 0.8251, 0.1112, 0.3418], ["O", 0.1138, 0.682, 0.5383], ["O", 0.7323, 0.8685, 0.6064], ["O", 0.7546, 0.7188, 0.043], ["O", 0.2536, 0.557, 0.9084], ["Y", 0.5242, 0.0812, 0.283], ["Be", 0.1443, 0.8184, 0.5382], ["O", 0.1144, 0.6459, 0.0634], ["O", 0.2177, 0.8204, 0.7654], ["O", 0.8891, 0.5769, 0.3984], ["O", 0.092, 0.3568, 0.4605], ["O", 0.3665, 0.5976, 0.6242], ["Be", 0.8981, 0.5669, 0.7008], ["Y", 0.2859, 0.1367, 0.0142], ["Y", 0.2387, 0.4608, 0.1243], ["Be", 0.2774, 0.8817, 0.8826], ["Be", 0.0033, 0.0042, 0.5138], ["O", 0.6027, 0.3913, 0.5666], ["Y", 0.5559, 0.6688, 0.0197], ["O", 0.8341, 0.0971, 0.9467], ["Be", 0.548, 0.8493, 0.2099], ["Y", 0.4903, 0.5593, 0.3167], ["O", 0.6471, 0.071, 0.6747], ["O", 0.8531, 0.4514, 0.9293], ["Be", 0.7513, 0.0068, 0.5898], ["O", 0.2152, 0.4237, 0.6803], ["Y", 0.2858, 0.3722, 0.8581], ["O", 0.3406, 0.0206, 0.6476], ["O", 0.1034, 0.1229, 0.5129], ["O", 0.3282, 0.4353, 0.2919], ["Y", 0.5735, 0.8888, 0.7525], ["O", 0.8711, 0.0639, 0.5377], ["Y", 0.9578, 0.3979, 0.3046], ["O", 0.9042, 0.4321, 0.6737], ["Be", 0.2479, 0.6587, 0.0033], ["O", 0.3678, 0.6302, 0.115], ["Be", 0.824, 0.3885, 0.785], ["Be", 0.3527, 0.4532, 0.6387], ["O", 0.6873, 0.447, 0.7922], ["O", 0.6744, 0.2137, 0.2375], ["O", 0.2756, 0.7944, 0.9939], ["O", 0.444, 0.4106, 0.7452], ["Y", 0.2054, 0.5261, 0.4419], ["Be", 0.1197, 0.232, 0.4025], ["O", 0.3552, 0.6769, 0.4021], ["O", 0.3646, 0.3825, 0.5099], ["O", 0.4626, 0.8231, 0.5868], ["O", 0.9989, 0.1255, 0.7661], ["O", 0.9596, 0.8517, 0.951], ["Be", 0.5785, 0.0997, 0.5578], ["Y", 0.1854, 0.0172, 0.3355], ["O", 0.9066, 0.9963, 0.1871], ["O", 0.1805, 0.9891, 0.9235], ["O", 0.3152, 0.1822, 0.8072], ["Y", 0.2808, 0.2055, 0.5941], ["Y", 0.0015, 0.166, 0.0947], ["O", 0.1649, 0.0541, 0.147], ["Be", 0.4999, 0.3224, 0.5026], ["Be", 0.9283, 0.873, 0.2878], ["Be", 0.6393, 0.3263, 0.314], ["O", 0.4833, 0.1959, 0.5688], ["O", 0.6538, 0.9473, 0.2137], ["O", 0.8378, 0.2965, 0.4384], ["Y", 0.9041, 0.7476, 0.5259], ["O", 0.6182, 0.2138, 0.9183], ["O", 0.9178, 0.539, 0.1367], ["Be", 0.3589, 0.3208, 0.3669], ["Y", 0.5613, 0.2948, 0.0751], ["Be", 0.7119, 0.4639, 0.9257], ["Y", 0.7869, 0.6509, 0.2416], ["O", 0.4079, 0.9635, 0.874], ["O", 0.0367, 0.8918, 0.5982], ["O", 0.1472, 0.2908, 0.0228], ["Y", 0.9546, 0.2466, 0.6037], ["O", 0.1092, 0.5317, 0.2684], ["O", 0.6753, 0.4617, 0.3091], ["O", 0.9872, 0.6423, 0.7736], ["O", 0.6255, 0.4796, 0.0294], ["O", 0.4778, 0.8486, 0.0858], ["O", 0.505, 0.2971, 0.3543], ["O", 0.5682, 0.6369, 0.4926], ["Be", 0.3484, 0.7854, 0.1204], ["Be", 0.0405, 0.6275, 0.1869], ["Be", 0.3522, 0.0527, 0.7797], ["Y", 0.6215, 0.8323, 0.4379], ["O", 0.9737, 0.7593, 0.2073], ["O", 0.256, 0.8786, 0.4736], ["O", 0.8103, 0.815, 0.3635], ["O", 0.3785, 0.3354, 0.0373], ["O", 0.7916, 0.6249, 0.6327], ["O", 0.4593, 0.893, 0.3304], ["O", 0.0107, 0.9404, 0.3822], ["Be", 0.4968, 0.9722, 0.0046], ["Be", 0.4261, 0.6876, 0.5284], ["O", 0.0303, 0.2003, 0.2951], ["Y", 0.9314, 0.6546, 0.9623], ["Be", 0.6935, 0.1017, 0.9271], ["Y", 0.0501, 0.9375, 0.7921], ["Y", 0.1856, 0.6326, 0.7314], ["Y", 0.5978, 0.2717, 0.7335], ["Y", 0.7867, 0.9165, 0.0553], ["Y", 0.1131, 0.8665, 0.0891], ["O", 0.8864, 0.3125, 0.1356], ["O", 0.275, 0.2007, 0.3783]]}, "structure_after_r2scan": {"lattice_angstrom": [[11.071, -0.178, 0.098], [-0.178, 10.982, -0.095], [0.098, -0.095, 11.274]], "sites_fractional": [["O", 0.6428, 0.0459, 0.449], ["Be", 0.3329, 0.8115, 0.3517], ["O", 0.5874, 0.7063, 0.2429], ["O", 0.8108, 0.246, 0.7574], ["Be", 0.885, 0.4203, 0.0591], ["O", 0.6367, 0.978, 0.9371], ["Be", 0.8906, 0.1605, 0.8267], ["Y", 0.5683, 0.5693, 0.6902], ["O", 0.4709, 0.0935, 0.0938], ["Be", 0.3433, 0.9074, 0.5795], ["Y", 0.7692, 0.468, 0.5069], ["O", 0.5657, 0.7081, 0.8308], ["O", 0.2604, 0.8341, 0.2305], ["Y", 0.8266, 0.106, 0.3442], ["O", 0.1088, 0.6824, 0.5389], ["O", 0.7286, 0.869, 0.6055], ["O", 0.7527, 0.7196, 0.0458], ["O", 0.2488, 0.558, 0.9001], ["Y", 0.5261, 0.0815, 0.2856], ["Be", 0.1409, 0.8207, 0.5381], ["O", 0.1111, 0.6467, 0.0582], ["O", 0.2136, 0.8161, 0.7716], ["O", 0.8882, 0.5797, 0.3966], ["O", 0.089, 0.3625, 0.4545], ["O", 0.3543, 0.5967, 0.6223], ["Be", 0.8925, 0.5728, 0.7013], ["Y", 0.2965, 0.1385, 0.0162], ["Y", 0.2439, 0.4608, 0.1248], ["Be", 0.2779, 0.8826, 0.8834], ["Be", 0.0018, 0.0068, 0.5161], ["O", 0.6043, 0.387, 0.5701], ["Y", 0.5536, 0.6645, 0.019], ["O", 0.8439, 0.0991, 0.9447], ["Be", 0.5486, 0.8474, 0.2109], ["Y", 0.4945, 0.5514, 0.3302], ["O", 0.64, 0.0728, 0.6732], ["O", 0.8539, 0.4457, 0.9273], ["Be", 0.7484, 0.0091, 0.5917], ["O", 0.2126, 0.398, 0.6811], ["Y", 0.2811, 0.3699, 0.8592], ["O", 0.3207, 0.0193, 0.656], ["O", 0.1, 0.1269, 0.5098], ["O", 0.3281, 0.4341, 0.2921], ["Y", 0.5733, 0.8877, 0.7543], ["O", 0.87, 0.0651, 0.54], ["Y", 0.9563, 0.3968, 0.3007], ["O", 0.9026, 0.4363, 0.6726], ["Be", 0.2459, 0.6591, 0.9983], ["O", 0.3607, 0.631, 0.1033], ["Be", 0.8226, 0.3862, 0.784], ["Be", 0.3464, 0.4506, 0.6369], ["O", 0.6859, 0.4454, 0.7939], ["O", 0.6801, 0.2129, 0.2413], ["O", 0.2762, 0.7989, 0.9946], ["O", 0.4402, 0.417, 0.7421], ["Y", 0.2013, 0.5332, 0.4348], ["Be", 0.1183, 0.2344, 0.4006], ["O", 0.3563, 0.6781, 0.403], ["O", 0.3679, 0.3838, 0.5081], ["O", 0.4567, 0.8281, 0.5891], ["O", 0.0097, 0.1322, 0.7631], ["O", 0.9607, 0.8549, 0.9538], ["Be", 0.5764, 0.0998, 0.5567], ["Y", 0.1832, 0.0163, 0.3345], ["O", 0.9119, 0.9917, 0.1878], ["O", 0.1845, 0.9951, 0.9213], ["O", 0.3467, 0.1876, 0.8119], ["Y", 0.2762, 0.2047, 0.595], ["Y", 0.0078, 0.1621, 0.0932], ["O", 0.1725, 0.0551, 0.1482], ["Be", 0.4996, 0.3192, 0.5036], ["Be", 0.9272, 0.8714, 0.2856], ["Be", 0.6424, 0.3246, 0.3163], ["O", 0.4775, 0.1904, 0.5642], ["O", 0.6565, 0.9482, 0.2151], ["O", 0.8389, 0.2939, 0.4381], ["Y", 0.8993, 0.7533, 0.5208], ["O", 0.6291, 0.2203, 0.9225], ["O", 0.9147, 0.5373, 0.135], ["Be", 0.3576, 0.321, 0.3692], ["Y", 0.5666, 0.2941, 0.0813], ["Be", 0.7124, 0.4576, 0.926], ["Y", 0.7839, 0.6474, 0.2407], ["O", 0.4115, 0.9625, 0.8726], ["O", 0.0362, 0.8956, 0.5995], ["O", 0.1542, 0.289, 0.0193], ["Y", 0.957, 0.2507, 0.6043], ["O", 0.1092, 0.5337, 0.2623], ["O", 0.68, 0.4615, 0.3112], ["O", 0.9812, 0.6474, 0.7766], ["O", 0.6303, 0.4798, 0.0322], ["O", 0.4821, 0.8477, 0.0865], ["O", 0.5055, 0.2975, 0.3544], ["O", 0.5633, 0.638, 0.498], ["Be", 0.3476, 0.7862, 0.1182], ["Be", 0.0385, 0.6255, 0.1811], ["Be", 0.3551, 0.0527, 0.7824], ["Y", 0.6175, 0.8333, 0.4372], ["O", 0.9741, 0.7575, 0.2068], ["O", 0.2546, 0.881, 0.4724], ["O", 0.805, 0.8153, 0.3607], ["O", 0.3859, 0.3379, 0.038], ["O", 0.7884, 0.6267, 0.632], ["O", 0.4594, 0.8934, 0.3298], ["O", 0.0064, 0.937, 0.3858], ["Be", 0.503, 0.9722, 0.006], ["Be", 0.4209, 0.6889, 0.5321], ["O", 0.0301, 0.199, 0.2936], ["Y", 0.9282, 0.6551, 0.9637], ["Be", 0.703, 0.1067, 0.9254], ["Y", 0.0523, 0.9389, 0.7931], ["Y", 0.1787, 0.6301, 0.73], ["Y", 0.5831, 0.2698, 0.7407], ["Y", 0.7864, 0.9185, 0.0554], ["Y", 0.1133, 0.8663, 0.0881], ["O", 0.8935, 0.3084, 0.1305], ["O", 0.2726, 0.2006, 0.3783]]}, "run_times": ["r²SCAN and HSE06 on the channel's crystal in our DFT code (4 atoms): 11 s on 16 vCPUs (Intel Xeon).", "melt, quench and vibrations of the glass with PET-MAD, 6 runs (117 atoms): 1,626 to 2,444 s each on 4 vCPUs (AMD EPYC).", "r²SCAN relaxation of the glass in our DFT code, 6 runs (117 atoms): 111 to 686 s each on 16 vCPUs (AMD EPYC, Intel Xeon).", "levels of the glass in our DFT code, once with HSE06 and twice with dielectric-dependent PBE0, 6 runs (117 atoms): 167 to 436 s each on 16 vCPUs (AMD EPYC, Intel Xeon).", "melt and quench of the insulator on the channel with PET-MAD, 10 runs (303 atoms): 709 to 1,813 s each on 16 vCPUs (AMD EPYC, Intel Xeon).", "r²SCAN relaxation of the stack in our DFT code, 10 runs (393 atoms): 286 to 1,005 s each on 16 vCPUs (AMD EPYC, Intel Xeon)."]}